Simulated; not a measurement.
{"formula": "BaAl2Si2", "space_group": "I4/mmm", "property": "Seebeck coefficient against doping and temperature", "of": {"carriers": "electrons"}, "method": {"name": "Boltzmann equation at a constant relaxation time, on HSE06's bands with spin–orbit coupling, as our own script fitted them to its levels and r²SCAN's", "program": "The DFT code and BoltzTraP2 26.3.1", "known_error": "In our tests on five undoped semimetals at 300 K, it had the wrong sign in two, and missed the measured coefficients by 8 to 79 μV/K, while it gave another, Fe₂VAl, a false gap of about 1 eV. In later tests with the DFT code on ScAs and WSi₂, whose bands overlap by over 1 eV, it had the right signs, and missed their small coefficients by up to 7 μV/K. Our only test on a doped crystal whose bands overlap by over 0.1 eV in r²SCAN was Cu₃SbSe₄, which is really a semiconductor, and there it missed measured coefficients by up to 370 μV/K."}, "notes": ["Each mass is that of one parabolic band with as many electrons and the same conductivity or Seebeck coefficient. Those are of the electrons alone, and count the undoped crystal's own among them.", "The values without an axis are for grains of all orientations side by side.", "While one sign of carrier conducts, the coefficient depends on how the relaxation time changes with energy, and not on its length. The second set of values has scattering in proportion to the density of states, which in doped crystals missed measurements by more, nearly always falling short, and sometimes had the wrong sign. Among undoped semimetals it had the measured sign in CoSi, NbP, NbAs, TaAs and ScAs, but on r²SCAN's bands not in Fe₂VAl.", "Doping only moves the Fermi level in the static crystal's bands, which is crude at 10²¹ per cm³. Phonon drag and polarons are left out, and whether the crystal can be so doped or so heated isn't calculated.", "The remaining notes are on the crystal's structure and ground state.", "A real form can lie above another if it is made at high pressure or temperature. DFT can also misrank two forms, as r²SCAN puts rutile above anatase, and hcp Co above bcc."], "caution": "Some of these results are doubtful; see the notes after them.", "values": {"net_doping_per_cm3": [1e+18, 1e+19, 1e+20, 1e+21], "seebeck_coefficient_microvolt_per_K": {"300 K": [4, 4, 3, -1], "600 K": [6, 6, 6, -1], "900 K": [7, 7, 6, -2]}, "seebeck_coefficient_with_scattering_by_density_of_states_microvolt_per_K": {"300 K": [-13, -13, -12, -8], "600 K": [-22, -22, -21, -19], "900 K": [-33, -33, -32, -31]}, "seebeck_coefficient_by_axis_microvolt_per_K": {"a": {"300 K": [1, 1, 0, -4], "600 K": [0, 0, 0, -6], "900 K": [-3, -3, -3, -10]}, "c": {"300 K": [12, 12, 11, 10], "600 K": [22, 22, 22, 18], "900 K": [31, 31, 31, 25]}}, "conductivity_over_relaxation_time_1e18_per_ohm_m_s": {"300 K": [170, 170, 170, 170], "600 K": [170, 170, 170, 170], "900 K": [170, 170, 170, 170]}, "conductivity_over_relaxation_time_by_axis_1e18_per_ohm_m_s": {"a": {"300 K": [180, 180, 180, 190], "600 K": [190, 190, 190, 190], "900 K": [190, 190, 190, 200]}, "c": {"300 K": [150, 150, 150, 120], "600 K": [150, 150, 150, 120], "900 K": [150, 150, 150, 120]}}, "undoped_seebeck_coefficient_microvolt_per_K": {"300 K": 4, "600 K": 6, "900 K": 7}, "undoped_seebeck_coefficient_with_scattering_by_density_of_states_microvolt_per_K": {"300 K": -13, "600 K": -22, "900 K": -33}, "undoped_seebeck_coefficient_by_axis_microvolt_per_K": {"a": {"300 K": 1, "600 K": 0, "900 K": -2}, "c": {"300 K": 12, "600 K": 22, "900 K": 31}}, "undoped_conductivity_over_relaxation_time_1e18_per_ohm_m_s": {"300 K": 170, "600 K": 170, "900 K": 170}, "undoped_conductivity_over_relaxation_time_by_axis_1e18_per_ohm_m_s": {"a": {"300 K": 180, "600 K": 190, "900 K": 190}, "c": {"300 K": 150, "600 K": 150, "900 K": 150}}, "undoped_carriers_of_each_sign_per_cm3": {"300 K": 9.8e+20, "600 K": 9.9e+20, "900 K": 1e+21}, "fermi_level_above_the_conduction_band_bottom_eV": {"300 K": [0.36, 0.36, 0.38, 0.53], "600 K": [0.37, 0.37, 0.38, 0.53], "900 K": [0.38, 0.38, 0.39, 0.54]}, "conductivity_mass_in_electron_masses": {"300 K": [0.31, 0.31, 0.32, 0.32], "600 K": [0.31, 0.31, 0.31, 0.32], "900 K": [0.31, 0.31, 0.32, 0.33]}, "seebeck_mass_in_electron_masses": {"300 K": [0.59, 0.59, 0.59, 0.59], "600 K": [0.58, 0.58, 0.58, 0.55], "900 K": [0.59, 0.59, 0.59, 0.55]}, "highest_power_factor_over_relaxation_time_1e10_W_per_m_K2_s": {"300 K": 0.0096, "600 K": 0.0054, "900 K": 0.051}, "doping_at_that_power_factor_per_cm3": {"300 K": 1e+21, "600 K": 1e+21, "900 K": 1e+21}, "seebeck_coefficient_at_that_power_factor_microvolt_per_K": {"300 K": -1, "600 K": -1, "900 K": -2}, "overlap_of_these_bands_eV": 0.8}, "structure": {"cell": {"a": 4.15, "c": 13.359}, "sites": [["Ba", "2a", 0, 0, 0], ["Al", "4d", 0, 0.5, 0.25], ["Si", "4e", 0, 0, 0.3596]], "relaxed_in": "r²SCAN", "starting_structure": "a calculated one from the Materials Project"}, "ground_state": {"method": "r²SCAN", "program": "dft", "energy_above_hull_meV_per_atom": 12, "magnetic_order": "none"}, "notes_on_the_results": {"notes": ["The bands are r²SCAN's, corrected by a fit to HSE06's own levels at 100 k-points. Near the edges the fit misses a point that is left out of it by about 26 meV, on average.", "The bands have an overlap of 0.80 eV, against an overlap of 0.74 eV in r²SCAN with spin–orbit coupling. A narrow gap or an overlap can change much with the method, and these results with it.", "Within 0.3 eV of their bottom, the conduction bands have minima at the zone-boundary point k = (0, 0, 1) (one valley), at the zone-boundary point k = (0, 0, 1) (one valley, 0.04 eV higher) and at a point near k = (0.04, 0.04, 0) (4 valleys, 0.22 eV higher). Here k is in the reciprocal axes of the conventional cell. Near the conduction band's bottom the fit misses one of HSE06's own levels by 68 meV, so a valley there may be only the fit's, and the electrons' masses and coefficients may be well off. Valleys with a barrier of under 15 meV between them count as one.", "BoltzTraP2 interpolated the bands from 734 k-points that symmetry leaves distinct, and misses further points in and around the overlap by about 5 meV.", "If the real crystal has a gap, even HSE06 may leave it too narrow or closed, since the structure was relaxed without one, which can move the bonds that set it.", "The undoped crystal's own electrons and holes change the coefficient by 10 μV/K or more up to 10²¹ per cm³ at 300 K, up to 10²¹ at 600 K and up to 10²¹ at 900 K, and the second set's often at heavier doping and lower temperature too. Those values, of which some even have their sign reversed, hang on the overlap, and on giving electrons and holes the same relaxation time.", "The undoped values hang on the overlap, and the coefficient above all on the assumption that electrons and holes have the same relaxation time. At 300, 600 and 900 K the two sets disagree even in its sign, so the bands alone don't settle it.", "The highest power factor is sought among the dopings of 10¹⁷ to 10²¹ per cm³ that give the coefficient the carriers' own sign, and leave the Fermi level within 0.5 eV of the overlap. At 300, 600 and 900 K it is still rising at one of those limits. At 300, 600 and 900 K its coefficient is under 100 μV/K in size, so the carriers' own conduction of heat would leave a poor thermoelectric.", "The remaining notes are on the crystal's structure and ground state.", "The crystal lies 12 meV per atom above another structure of this formula, a measured one (COD 4308097) in space group Pnma."]}, "run_times": {"this_property": ["r²SCAN+SOC single point with band energies, 7 runs (5 atoms, 512 k-points): from 5 s (bands at 12 k-points) to 16 s (bands at 252 k-points) on 16 vCPUs (AMD EPYC), summing to 73 s.", "Gaussian-process model of a hybrid's correction to the bands, 5 runs: 2 to 3 s each on 4 vCPUs (AMD EPYC), summing to 11 s.", "HSE06+SOC single point with band energies, 4 runs (5 atoms, 75 k-points, light settings): from 24 s to 32 s (both of those: bands at 20 k-points) on 16 vCPUs (AMD EPYC), summing to 1.8 min.", "BoltzTraP2, band interpolation and Boltzmann transport (5 atoms, 6 bands, 734 irreducible k-points): 32 s on 4 vCPUs (AMD EPYC).", "BoltzTraP2, band interpolation and search for valleys (5 atoms, 6 bands, 734 irreducible k-points): 27 s on 4 vCPUs (AMD EPYC).", "Together these used 53 vCPU-minutes."]}}